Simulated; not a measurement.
{"formula": "Ni2Cu5Zn5", "space_group": "C2/m", "property": "plasma frequency and Fermi velocity", "method": {"name": "r²SCAN", "program": "The DFT code and BoltzTraP2 26.3.1", "known_error": "In our tests on 28 metals, its plasma frequencies missed the measured ones by 13% in the median and were mostly too high, most of all in the magnets Fe and FeSn, at 1.7 and 2.6 times the measured."}, "notes": ["BoltzTraP2 interpolated the bands from 8588 irreducible k-points. The sums over the Fermi surface are at 300 K, without spin–orbit coupling. The plasma frequency is Drude's, unscreened. All electrons are taken to have one mean free path λ, which isn't calculated. Correlations that make electrons heavier are left out."], "values": {"plasma_frequency_eV": 6.62, "rms_fermi_velocity_1e5_m_per_s": 7.23, "resistivity_times_mean_free_path_1e-16_ohm_m2": 8.9, "lowest_plasma_frequency_eV": 6.26, "highest_plasma_frequency_eV": 7.18, "resistivity_times_mean_free_path_along_best_axis_1e-16_ohm_m2": 8.17, "resistivity_times_mean_free_path_along_worst_axis_1e-16_ohm_m2": 9.43}, "structure": {"cell": {"a": 11.084, "b": 3.64, "c": 8.046, "beta": 117.29}, "sites": [["Ni", "4i", 0.3325, 0, 0.9983], ["Cu", "2a", 0, 0, 0], ["Cu", "4i", 0.0855, 0, 0.7559], ["Cu", "4i", 0.1682, 0, 0.5022], ["Zn", "2d", 0, 0.5, 0.5], ["Zn", "4i", 0.2491, 0, 0.2373], ["Zn", "4i", 0.4214, 0, 0.7585]], "relaxed_in": "r²SCAN", "starting_structure": "a calculated one from the Alexandria database"}, "ground_state": {"method": "r²SCAN", "program": "dft", "energy_above_hull_meV_per_atom": 35, "magnetic_order": "none"}, "notes_on_the_results": {"notes": ["The plasma frequency is 7.18 eV at 4° from the normal to the ab plane, 6.39 along b and 6.26 at 4° from a, with a root mean square of 6.62. On their own k-mesh, these sums have 0.39 states per eV and atom at the Fermi level.", "The resistivity times λ is 8.17 × 10⁻¹⁶ Ω m² at 9° from the normal to the ab plane, 9.22 along b and 9.43 at 9° from a, with a harmonic mean of 8.90."]}, "run_times": {"this_property": ["r²SCAN single point with band energies, 20 runs (12 atoms, 300 k-points): from 14 s (bands at 505 k-points) to 75 s (bands at 954 k-points) on 16 vCPUs, summing to 12 min.", "BoltzTraP2, band interpolation and Boltzmann transport, 4 runs (12 atoms, 8 bands): from 16 s (144 irreducible k-points) to 68 s (2,886 irreducible k-points) on 4 vCPUs (AMD EPYC), summing to 2.0 min.", "BoltzTraP2, band interpolation and Boltzmann transport (12 atoms, 8 bands, 8,588 irreducible k-points): 4.8 min on 32 vCPUs (AMD EPYC).", "Together these used 5.9 vCPU-hours."]}}